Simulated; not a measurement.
{"formula": "Ag2WO4", "space_group": "Pnnm", "property": "the electronic and static permittivities, Born charges and optical vibrations at Γ", "method": {"name": "the dielectric response, starting from the crystal as relaxed in revPBE", "program": "our DFT code", "run_in": "revPBE", "as_run": ["Our DFT code calculated the response to a field and the vibrations at Γ by perturbation theory in revPBE, for the relaxed crystal."], "by_quantity": ["birefringence: revPBE, of the electrons alone, at long wavelengths; in size", "refractive index: revPBE, of the electrons alone, at long wavelengths"], "in_general": "Perturbation theory gives the electronic permittivity and, except in most magnets, the Born charges. Where it can't take the ground state's functional, another stands in. Harmonic vibrations give the ions' part. Against measurements, r²SCAN's electronic permittivity was typically 5% off (HSE06's 2%), at worst 31% high or 66% low, and the top frequency 3%. Across 120 crystals, r²SCAN's static permittivity was typically 4% off below 20, and 21% above. Our DFT code gives the electrons' response and force constants. A repeat uses VASP. Our own scripts take slopes where runs give only forces or Berry phases, impose symmetry and sum rules, find the modes, and apply Gonze and Lee's formulas."}, "notes": ["Our DFT code calculated the response to a field and the vibrations at Γ by perturbation theory in revPBE, for the relaxed crystal."], "caution": "Some of these results are doubtful; see the notes after them.", "values": {"electronic_permittivity": 4.89, "static_permittivity": null, "refractive_index": 2.212, "birefringence": 0.292, "lowest_optical_vibration_at_Γ_in_cm⁻¹": -24, "highest_vibration_at_Γ_without_the_longitudinal_shift_in_cm⁻¹": 864, "highest_vibration_at_Γ_with_the_longitudinal_shift_in_cm⁻¹": 864}, "structure": {"cell": {"a": 6.121, "b": 10.454, "c": 13.783}, "sites": [["Ag", "2a", 0, 0, 0], ["Ag", "2c", 0, 0.5, 0], ["Ag", "4e", 0, 0, 0.2975], ["Ag", "8h", 0.005, 0.2328, 0.133], ["W", "4f", 0, 0.5, 0.3687], ["W", "4g", 0.4848, 0.7288, 0], ["O", "4g", 0.292, 0.3829, 0], ["O", "4g", 0.3392, 0.9153, 0], ["O", "8h", 0.1635, 0.6536, 0.3994], ["O", "8h", 0.1829, 0.174, 0.399], ["O", "8h", 0.1998, 0.4345, 0.2886]], "relaxed_in": "revPBE", "starting_structure": "a calculated one from the Materials Project"}, "notes_on_the_results": {"notes": ["Electronic permittivity ε∞, with the ions held: 5.69 along a, 4.62 along b and 4.38 along c, with a mean of 4.89. Well below the gap and above the vibrations, the mean gives a refractive index of 2.212, and the birefringence is 0.292.", "Born charges in e, as means over directions, with their range over an element's sites: Ag +1.27 to +1.52, W +5.19 to +5.42, O −2.27 to −1.85.", "The static permittivity is too unsure to count as a result. A vibration at Γ is imaginary, at 24i cm⁻¹, so in revPBE the crystal would distort, unless zero-point motion or heat holds it. The ions' response holds only at a minimum. Moving the atoms along the vibration at 24i cm⁻¹ would lower the space group to P2_1/c. From the electrons and the real vibrations alone, the static permittivity would be 12.6 along a, 34.6 along b and 17.0 along c, with a mean of 21.4.", "Optical vibrations at Γ, without the longitudinal shift, run from 24i to 864 cm⁻¹, and number 165. Other imaginary ones lie at 15i, 11i and 5i cm⁻¹. The lowest one's kinetic energy is 75% Ag, 13% W and 11% O, and the highest one's 96% O. With the field that a long polar wave brings, the polar vibrations reach 858 cm⁻¹ at most, so the highest frequency is still the 864 of one that isn't polar.", "By site, the lowest vibration's kinetic energy is 75% Ag3."], "on_the_method": {"caveats": ["The static permittivity is too unsure to count as a result. A vibration at Γ is imaginary, at 24i cm⁻¹, so in revPBE the crystal would distort, unless zero-point motion or heat holds it.", "Other imaginary ones lie at 15i, 11i and 5i cm⁻¹."]}}, "run_times": {"this_calculation": ["Our DFT code, revPBE DFPT Γ-point phonons, permittivity and Born charges with their ground state (56 atoms, 24 k-points, further k-points of its own for the field's response): 28 min on 16 vCPUs (Intel Xeon).", "Our DFT code, revPBE DFPT Γ-point phonons with their ground state (56 atoms, 72 k-points): 29 min on 16 vCPUs (AMD EPYC).", "Together these used 15 vCPU-hours."]}}